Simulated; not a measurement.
{"formula": "Hf2RhAu", "space_group": "P4/mmm", "property": "optical response and colour of a metal", "method": {"name": "r²SCAN", "program": "dft", "known_error": "In our tests on 21 metals, its reflectance near 633 nm missed the measured one by 4 percentage points in the median, but by 19 to 28 in copper, TiN and AuAl₂, and in an earlier test by 38 in VN."}, "notes": ["The spectrum is that of independent particles, without local fields or spin–orbit coupling. The free electrons' damping isn't calculated, but taken as 0.1 eV. The transitions between bands are smeared by 0.1 eV, and their lifetimes, which would smooth peaks and dips, are left out.", "A reflectance is a flat surface's at normal incidence, and the colour is that of its mirror reflection in daylight. They and ε are means over polarisations. The film is free-standing and has that mean ε, and the sunlight is AM1.5G. The sphere is far smaller than the wavelength, and a value for a range is a mean over photon energy. The dip is the lowest clear local minimum from 390 to 750 nm, and its place is only rough.", "r²SCAN puts the filled d bands of Au too high, so any transitions from them begin too low, in a true metal by some tenths of an eV.", "The lowest plasmon is taken as the first energy at which ε₁ rises through zero with an ε₂ under 2, or under 5 if that zero is sharp. The strongest peak of energy loss can lie far higher. Over 8 eV ε₁ often grazes zero, so the plasmon can be many eV wide, and another zero could have counted. Its energy hasn't been tested against measurement."], "structure": {"cell": {"a": 3.22, "c": 7.061}, "sites": [["Hf", "2g", 0, 0, 0.2339], ["Rh", "1c", 0.5, 0.5, 0], ["Au", "1d", 0.5, 0.5, 0.5]], "relaxed_in": "r²SCAN", "starting_structure": "a calculated one from the Alexandria database"}, "values": {"unscreened_plasma_energy_of_free_electrons_eV": 5.64, "least_unscreened_plasma_energy_over_polarisations_eV": 3.8, "polarisation_of_plasmon_and_onset": "across c", "lowest_plasmon_eV": 12.41, "interband_onset_eV": null, "reflectance_percent": {"450 nm": 27, "550 nm": 51, "633 nm": 65, "650 nm": 68}, "permittivity_at_633_nm": {"ε1": -8.3, "ε2": 8.1}, "dip_in_reflectance": {"wavelength_nm": 440, "reflectance_percent": 27}, "interband_ε2": {"0.5 eV": 66, "0.75 eV": 59, "1 eV": 40, "1.25 eV": 25, "1.5 eV": 16, "2 eV": 7.5, "3 eV": 6.5, "5 eV": 11}, "plasmonic_quality_−ε1/ε2_at_633_nm": 1.0, "colour_CIELAB": {"L*": 77, "a*": 4, "b*": 28, "C*": 28}, "sunlight_absorbed_by_an_opaque_piece_percent": 36, "daylight_through_a_10_nm_film_percent": 50, "width_of_hyperbolic_range_eV": 0.0, "absorption_of_a_small_sphere_in_water_um2_per_um3": {"400 to 700 nm": 27, "700 to 1350 nm": 4.1}, "mean_interband_ε2_from_800_to_2500_nm": 40}, "ground_state": {"method": "r²SCAN", "program": "dft", "energy_above_hull_meV_per_atom": 120, "magnetic_order": "none"}, "notes_on_the_results": {"notes": ["The free electrons' plasma energy is 5.64 eV (6.4 across c and 3.8 along c). The plasmon is given for light polarised across c, where the crystal conducts best. That polarisation's ε₁ first rises through zero at 2.47 eV, but with an ε₂ of 6.4 that is too damped to count as a plasmon. The lowest zero that is sharp, or has little loss, is the plasmon at 12.41 eV.", "Up to 8 eV, the mean ε₂ of the transitions between bands has a local peak of 13 at 4.2 eV. For light polarised across c, the ε₂ of the transitions between bands is already over 1 at 0.3 eV, the lowest energy that is looked at, so no onset is given. A clear window, in which it stays under 1 just above the plasmon, is looked for only where the plasmon lies under 5 eV.", "At 633 nm, by axis, ε is −6.6 + 8.2i across c and −11 + 7.9i along c. Depending on the polarisation, it reflects 61% across c and 74% along c, a contrast of 13 points.", "Between 0.5 and 5 eV, a small sphere of it in water absorbs with its most prominent peak at 2.40 eV, where its cross-section for each volume is 40 μm² per μm³ and ε is −3.4 + 5.0i for the polarisation that absorbs most. The sphere's plasmon needs ε₁ near −3.5 and a small ε₂.", "From 0.38 eV to 0.57 eV, ε₁ is negative for one polarisation and positive for another, and that is the widest of several such stretches. But to count as hyperbolic it has to be larger in size than ε₂ in both, and no such range is 0.05 eV wide. Within that stretch it comes nearest at 0.50 eV, where ε is −135 + 77i across c and 3.3 + 118i along c.", "The remaining notes are on the crystal's structure and ground state.", "The crystal lies 120 meV per atom above another structure of this formula, one built by analogy with a form of Hf₂RhPd, in space group C2/m."]}, "run_times": {"this_property": ["r²SCAN single point with independent-particle optics (4 atoms, 768 k-points, 192-point k-mesh for the optics, 84 bands, k·p interpolation between the k-points): 63 s on 4 vCPUs (Intel Xeon)."]}}